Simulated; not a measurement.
{"material": "amorphous Nb₅₃Ti₄₇ oxide", "nominal_atomic_percent": {"Nb": 16.23, "O": 69.37, "Ti": 14.4}, "how_its_cells_were_made": "The learned potential PET-MAD-S 1.6 cooled 6 melts of about 98 atoms (starting temperature 3100 to 3800 K) at 69 to 84 K/ps, with its pressure corrected to DFT's, to 45% of their starting temperature, and then to 300 K in a few ps. VASP, in r²SCAN+rVV10 without spin, then relaxed each glass's atoms and volume at 0 K. Springs kept the hot anions from pairing. So fast a quench leaves more disorder than a real glass has, and the composition may really crystallise or unmix.", "cell": "Number 6 of 6. One cell's values scatter about the glass's.", "atoms_in_the_cell": {"Nb": 16, "O": 68, "Ti": 14}, "structure": {"method": "A learned potential's quench, last relaxed in r²SCAN+rVV10 by our DFT code.", "cubic_cell_side_angstrom": 10.807, "positions_angstrom": {"Nb": [[8.17, 9.61, 5.2], [8.51, 2.55, 4.95], [0.65, 9.18, 3.67], [6.53, 4.44, 2.69], [5.67, 10.06, 8.0], [9.13, 6.27, 4.38], [4.66, 9.65, 0.55], [5.35, 2.09, 5.68], [8.32, 9.05, 1.68], [3.61, 3.58, 9.01], [5.05, 1.59, 2.17], [5.09, 6.7, 7.61], [10.46, 4.6, 6.86], [10.45, 9.21, 8.44], [4.63, 6.2, 0.31], [10.46, 3.13, 1.83]], "O": [[8.68, 7.13, 2.5], [9.28, 10.37, 7.34], [3.98, 3.26, 5.46], [10.22, 6.26, 6.18], [4.53, 3.44, 2.67], [7.93, 4.74, 1.52], [5.21, 1.12, 4.03], [1.92, 7.09, 9.79], [10.34, 5.06, 2.66], [8.2, 0.74, 4.93], [3.98, 10.61, 2.13], [10.8, 2.83, 8.82], [4.21, 8.42, 7.1], [2.92, 1.8, 9.05], [0.27, 5.34, 8.56], [3.34, 1.95, 1.15], [2.46, 5.59, 1.2], [10.18, 9.6, 4.92], [10.41, 4.41, 0.28], [3.75, 7.89, 0.59], [8.8, 4.04, 7.92], [1.12, 8.78, 7.48], [8.65, 5.56, 9.97], [9.17, 7.84, 8.37], [2.75, 4.28, 7.63], [1.3, 0.1, 3.08], [8.18, 10.71, 0.67], [2.29, 10.03, 0.32], [4.71, 5.75, 6.14], [8.48, 7.8, 0.15], [6.74, 9.69, 6.31], [1.96, 3.78, 10.31], [9.1, 4.44, 5.18], [1.11, 4.05, 5.81], [5.63, 0.69, 0.46], [2.26, 6.51, 6.34], [7.08, 2.61, 6.55], [9.05, 2.45, 0.57], [6.78, 3.13, 4.23], [5.17, 3.21, 8.01], [0.73, 1.56, 0.68], [6.72, 0.24, 9.03], [4.17, 5.92, 9.03], [4.38, 4.2, 0.04], [5.26, 5.76, 2.04], [7.28, 5.6, 3.9], [10.06, 9.38, 2.18], [6.68, 2.43, 1.69], [7.57, 9.47, 3.42], [9.53, 2.49, 3.28], [0.43, 0.38, 8.73], [8.65, 1.62, 9.16], [1.68, 8.02, 2.24], [6.41, 8.16, 8.37], [8.31, 7.64, 5.28], [0.07, 7.19, 3.9], [6.22, 8.97, 1.11], [9.89, 2.36, 6.34], [6.8, 5.73, 7.99], [6.23, 6.63, 10.49], [2.39, 5.45, 3.89], [4.46, 9.78, 9.47], [0.06, 9.06, 10.24], [4.89, 0.68, 6.84], [0.19, 6.71, 0.71], [7.17, 3.37, 9.8], [1.47, 3.3, 2.35], [2.19, 8.96, 4.79]], "Ti": [[1.22, 1.82, 9.7], [9.14, 3.62, 9.8], [9.8, 1.28, 7.87], [9.18, 6.08, 0.99], [1.22, 6.17, 2.71], [1.06, 5.5, 10.17], [2.5, 8.23, 6.4], [2.14, 0.5, 1.56], [7.43, 1.35, 10.76], [7.76, 7.08, 9.3], [2.79, 4.84, 5.66], [6.93, 3.84, 8.07], [3.05, 3.84, 1.53], [1.49, 8.23, 0.31]]}}, "density": {"method": "The volume that VASP's r²SCAN+rVV10 gave after the learned potential's quench.", "known_error": "It was 4% from the measured density (root mean square) in 45 oxide glasses and dense films.", "g_per_cm3": 4.27}, "thermal_conductivity": {"method": "Calculated by the harmonic theory of Allen and Feldman, in r²SCAN+rVV10 without spin, by our plane-wave PAW DFT code. That relaxed the cell's atoms again at its volume, to 0.003 eV/Å, and found its force constants by perturbation theory, at 500 eV and Γ. They were interpolated to 4×4×4 wavevectors, with the long-ranged forces of the Born charges. A mode's diffusivity sums its couplings to the others by the heat flux, and we gave that sum's delta function a Gaussian's standard deviation of 1.2 meV, which is four spacings of the lower half of the modes. The modes have Bose–Einstein statistics, and the structure is frozen at every temperature. Anharmonicity, the long free paths of sound waves, any electrons' heat and a film's interfaces are left out.", "known_error": "It usually reads low, and it failed its check on films. For about 55 bulk oxide glasses at room temperature, it gave a median 0.8 of the measured value, and 0.65 to 1.1 for eight in ten. About a quarter of those were measured as diffusivities, which we multiplied by our own heat capacities. For 19 oxide and nitride films the median was 0.8 too, but that range was 0.5 to 1.6, and it predicted the changes between one laboratory's films no better than assuming none. In–Zn and In–Ga–Zn oxides read 0.45 to 0.75, and no oxide of Hf or Zr could be checked. Other temperatures are nearly unchecked, and the cold values can be much lower still, as Si₃N₄'s was at 100 K.", "at_300_k_w_per_m_k": 0.937, "along_x_y_and_z_at_300_k_w_per_m_k": [0.926, 0.954, 0.931], "by_temperature_w_per_m_k": {"100 K": 0.449, "150 K": 0.636, "200 K": 0.77, "250 K": 0.867, "300 K": 0.937, "400 K": 1.03, "500 K": 1.08, "600 K": 1.11}}, "dielectric_response": {"method": "Perturbation theory in r²SCAN+rVV10 by our DFT code, on a shifted 2×2×2 mesh, with the ions' part from the harmonic modes at Γ. One soft mode can dominate that part in a cell.", "known_error": "These weren't themselves checked against measurements. In 356 oxide cells both constants were a median 2% above those of a method in VASP, whose static constant erred by about 25% against measured oxides. That one was 1.6 to 1.8 times too high for five of nine films with much La or Zr, and only 0.4 to 0.6 of the four highest measured constants, those of Nb₂O₅, SrTa₂O₆, LaLuO₃ and a bismuth borate.", "electronic_dielectric_constant": 5.11, "static_dielectric_constant": 29.5, "mean_born_charges_e": {"Nb": 6.52, "O": -2.6, "Ti": 5.2}}, "run_times": ["r²SCAN+rVV10 relaxation, perturbation theory with a field and Allen–Feldman sums in our DFT code (98 atoms): 462 s on 16 vCPUs (AMD EPYC)."]}